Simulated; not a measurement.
{"formula": "ZrGeSb", "space_group": "P4/nmm", "property": "phonon-limited electrical resistivity", "method": {"name": "Harmonic phonons and their coupling to the electrons by linear response in PBEsol, with spin–orbit coupling, and then the Boltzmann equation, whose result our own script scales to the converged plasma energy", "program": "dft", "known_error": "In our tests on 16 heavy metals it gave 0.6 to 1.3 times the measured resistivities, and typically 0.85 times."}, "notes": ["The mesh of phonons stands for a supercell 11 Å wide. The electrons' smearing of 0.4 eV, with which the phonons were calculated, can hide a weak charge-density wave. For the sums over the Fermi surface, the phonons and their coupling were interpolated onto a much denser mesh.", "The resistivity that is given without an axis is the inverse of the conductivity's mean over directions, the mean free path is a mean too, and the plasma energy a root mean square.", "In our tests on 19 superconductors, which were without spin–orbit coupling, λ in PBEsol missed the value inferred from experiment by a factor of 1.4 on average.", "It's in PBEsol since the DFT code's linear response in r²SCAN doesn't take spin–orbit coupling."], "caution": "Some of these results are doubtful; see the notes after them.", "structure": {"origin_choice": 2, "cell": {"a": 3.822, "c": 8.7}, "sites": [["Zr", "2c", 0.25, 0.25, 0.2494], ["Ge", "2a", 0.75, 0.25, 0], ["Sb", "2c", 0.25, 0.25, 0.6107]], "relaxed_in": "r²SCAN", "starting_structure": "a calculated one from the Materials Project"}, "values": {"resistivity_300K_microohm_cm": 21, "resistivity_by_axis_300K_microohm_cm": {"a": 16, "c": 66}, "resistivity_rise_300K_percent_per_K": 0.37, "resistivity_77K_microohm_cm": 3.0, "resistivity_of_8nm_wire_along_best_of_three_axes_300K_microohm_cm": 36, "current_weighted_mean_free_path_300K_nm": 9.6, "drude_lifetime_300K_fs": 13, "electronic_thermal_conductivity_by_wiedemann_franz_300K_W_per_m_K": 35, "plasma_energy_eV": 4.3, "plasma_energy_by_axis_eV": {"a": 5.0, "c": 2.4}, "root_mean_square_fermi_speed_1e6_m_per_s": 0.65, "states_of_both_spins_at_fermi_level_per_eV_per_atom": 0.34, "electron_phonon_coupling_lambda": 0.31, "transport_electron_phonon_coupling": 0.33, "phonon_energy_below_which_half_of_the_transport_coupling_lies_meV": 20, "phonon_energy_below_which_half_of_the_resistivity_at_77K_lies_meV": 15}, "ground_state": {"method": "r²SCAN", "program": "dft", "energy_above_hull_meV_per_atom": 2, "magnetic_order": "none"}, "notes_on_the_results": {"notes": ["The values aren't for the structure given, but for the one to which it relaxes again in PBEsol without spin–orbit coupling, where its volume is 2.9% smaller.", "In μΩ cm, the resistivity is 1207 times the transport coupling, λ_tr, over the square of the plasma energy in eV, times 0.95 for how fully 300 K excites the phonons, and times 1.00 for the rest: the current favours the states that scatter least, and the bands change within kT of the Fermi level. The rise with temperature and the value at 77 K are by Ziman's formula, which at 77 K lay 10 to 80% above the full Boltzmann equation in our tests.", "The wire is a square one along a, the best of three directions at right angles, whose walls scatter every electron diffusely. Wires in other directions may differ: in our two tests on cubic metals, they gave up to 7% more in NiAl, and about twice as much in ReO₃.", "The mean free path isn't scaled to the converged plasma energy, and its convergence with the mesh for the Fermi surface wasn't checked. With an eighth of the points on the mesh for the Fermi surface, the resistivity comes out within 1%, and the wire's differs by 1%. The full mesh's density of states is within 3% of the converged one. The phonons' own mesh wasn't refined. At q = (0.5, 0, 0), q = (0.5, 0, 0.5), q = (0.5, 0.5, 0) and q = (0.5, 0.5, 0.5) in the reciprocal axes of the cell that is given, where a distortion would double the primitive cell, the phonons are merely interpolated, so an instability there could be missed."]}, "run_times": {"this_property": ["PBEsol single point, 2 runs (6 atoms): 5 s (72 k-points) and 10 s (648 k-points) on 4 vCPUs (AMD EPYC).", "PBEsol relaxation (6 atoms, 294 k-points, 6 steps): 14 s on 4 vCPUs (AMD EPYC).", "PBEsol+SOC DFPT electron–phonon coupling with its ground state, Boltzmann resistivity and Eliashberg equations (6 atoms, 486 k-points, 18-point q-mesh, 9,216-point fine k- and q-mesh): 53 min on 60 vCPUs (Intel Xeon).", "Together these used 53 vCPU-hours."]}}